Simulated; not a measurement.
{"formula": "RbSbBrF3", "space_group": "P-1", "property": "point defect", "of": {"defect": "F vacancy", "site": ["F", "2i", 0.2209, 0.2584, 0.6988]}, "method": {"name": "r²SCAN supercell at one k-point, searched from several starting structures in PBEsol, corrected for its size, and set against HSE06's band edges", "program": "VASP 6.6.1, with our DFT code for the band edges and the permittivity, and pydefect 0.10.1 for the correction", "known_error": "Seven anion vacancies' levels were 0.6 eV from measured ones on average; formation energies were 0.5 eV off for Schottky and Frenkel pairs, nearly all in halides, and a like calculation of neutral oxygen vacancies was 0.8 eV off."}, "notes": ["The remaining notes are on the crystal's structure and ground state.", "The gap of a halide in r²SCAN is typically 25 to 35% too narrow, by our tests."], "caution": "Some of these results are doubtful; see the notes after them.", "values": {"host_band_gap_eV": 4.77, "stable_charges": [1, 0, -1], "transition_levels": [{"charges": "+1/0", "above_valence_band_eV": 2.63, "below_conduction_band_eV": 2.14}, {"charges": "0/-1", "above_valence_band_eV": 2.96, "below_conduction_band_eV": 1.81}], "formation_energy_with_fermi_level_at_valence_band_top_eV": {"+1": -1.35, "0": 1.28, "-1": 4.24}, "formation_energy_with_fermi_level_in_mid_gap_eV": 1.04, "growth_for_these_energies": {"favours_the_defect": "most", "chemical_potentials_from_elements_at_0_K_eV": {"F": -3.41}, "in_equilibrium_with": ["elemental Sb", "solid RbBr from the Materials Project"]}, "opposite_growth": {"chemical_potentials_from_elements_at_0_K_eV": {"F": -3.31}, "in_equilibrium_with": ["Br₂ gas at 1000 K and 1 bar", "solid RbSbF₄ (structure by analogy)"], "adds_to_formation_energy_eV": 0.1}, "unpaired_electrons": {"+1": 0, "0": 1, "-1": 0}, "capture_of_a_carrier": {"charge_before": 0, "captures": "hole", "zero_phonon_line_eV": 2.63, "relaxation_energy_eV": 1.93, "mean_phonon_energy_meV": 16, "huang_rhys_factor": 122.9, "classical_barrier_to_nonradiative_capture_eV": 0.06, "emission_peak_if_radiative_eV": null, "emission_width_at_300_K_eV": null}}, "structure": {"cell": {"a": 4.494, "b": 7.7, "c": 8.97, "alpha": 110.45, "beta": 100.04, "gamma": 104.07}, "sites": [["Rb", "2i", 0.0148, 0.189, 0.3504], ["Sb", "2i", 0.314, 0.6608, 0.2078], ["Br", "2i", 0.437, 0.2675, 0.0714], ["F", "2i", 0.2209, 0.2584, 0.6988], ["F", "2i", 0.305, 0.6232, 0.415], ["F", "2i", 0.3962, 0.9446, 0.3189]], "relaxed_in": "r²SCAN", "starting_structure": "a measured one from the Crystallography Open Database"}, "ground_state": {"method": "r²SCAN", "program": "our DFT code", "energy_above_hull_meV_per_atom": 0, "magnetic_order": "none"}, "notes_on_the_results": {"notes": ["Charges from +1 to −1 were calculated, in a supercell of 48 atoms whose images lie 9.8 Å apart. There, at one mean-value k-point, away from Γ, VASP relaxed seven defect structures with PBEsol, and then, with r²SCAN, the best at each charge that the defect held. A relaxation stops, often at its first step in the second functional, once it is predicted to gain under 4 meV more in the first or 8 meV in the second, and that gain is counted. One that runs out of steps may have up to 50 meV left. The size correction (after Kumagai and Oba) uses a static permittivity of 5.6 to 10.1 by axis. Of three sites it is on the one that is lowest at a charge of +1, by 0.03 and 0.18 eV in PBEsol. Its other charges were started only there, and on another site its levels may differ.", "Aligned by the mean electrostatic potential, HSE06's valence-band top lies 0.40 eV below r²SCAN's, and its conduction-band bottom 0.19 eV above r²SCAN's, whose gap is 4.18 eV with the supercell's settings. These values leave out spin–orbit coupling, which narrows the ground state's gap by 0.08 eV. Unless it is said below, a deep level stays put while those edges move, so its depth changes by that edge's shift.", "At a charge of +1, its nearest Sb (at first 1.96 Å away) moves about 0.7 Å outwards. At a charge of 0, with one unpaired electron and 69% of the atoms' spin on one Sb, its nearest Sb (at first 1.96 Å away) moves about 0.35 Å inwards. At a charge of −1, its nearest Sb (at first 1.96 Å away) moves about 0.6 Å inwards.", "At a charge of 0 the defect can capture a hole from the valence-band top, which frees 2.63 eV. The atoms then move, by 16.8 amu^½ Å in mass-weighted distance, and give 1.93 eV to phonons, so the emission peaks at 0.70 eV. Of that relaxation, 0.42 eV is the correction for the cell's size, mostly for the ions' polarisation beyond it. The motion and its forces are only those within the cell. By the forces that set off that motion, the phonons' mean energy is 16 meV, and so the Huang–Rhys factor is 123. That makes the band 0.41 eV wide at half its height in the cold, and 0.76 eV at 300 K. The two states' parabolas cross 0.06 eV up, which is the classical barrier to capture without light. Any error in HSE06's gap passes into these energies. Stiff modes rule the phonons' mean energy, so the Huang–Rhys factor is a lower bound. By these energies so much of what the capture frees goes to phonons that it would hardly give light, so its peak and width are only for information. The hole is taken from its band's edge, though by this method it first traps itself in this crystal, by 0.82 eV, which would lower the zero-phonon line by as much. In our tests in GaN, this method's emission peaks were 0.15 to 0.9 eV too low.", "Br₂ and F₂ are taken as no richer than at 1000 K and 1 bar, and all else is at 0 K. With the Fermi level less than 1.35 eV above the valence-band top, or less than 0.54 eV below the conduction-band bottom, its energy is below zero, so it would form until it had pushed the Fermi level back.", "HSE06 often makes so wide a gap too narrow, by a few tenths of an eV or, in the widest, by over 2 eV, so levels may lie further from one edge or both than is given, and one just inside the true gap may be missed. The edges' error also passes into the formation energies of charged states, and of those with a shallow or localised carrier."]}, "run_times": {"this_property": ["Our DFT code, r²SCAN single point (12 atoms, 45 k-points): 10 s on 4 vCPUs (Intel Xeon).", "Our DFT code, r²SCAN single point (12 atoms, 168 k-points): 9 s on 16 vCPUs (AMD EPYC).", "Our DFT code, HSE06 single point with band energies (12 atoms, 24 k-points, bands at 5 k-points): 96 s on 16 vCPUs (AMD EPYC).", "Our DFT code, r²SCAN single point with band energies (12 atoms, 84 k-points, bands at 4 k-points): 15 s on 4 vCPUs (Intel Xeon).", "Our DFT code, r²SCAN DFPT Γ-point phonons, permittivity and Born charges with their ground state (12 atoms, 45 k-points, further k-points of its own for the field's response): 31 s on 16 vCPUs (AMD EPYC).", "pydefect, finite-size charge corrections, 8 runs: 2 to 3 s each on 4 vCPUs (AMD EPYC), summing to 23 s.", "Its runs, timed or not, include those on the perfect crystal, and any on an element, but not those behind its hull of competing phases."]}}